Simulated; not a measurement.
{"formula": "Cr2RuRh", "space_group": "Cm", "property": "magnetic ground state among collinear orders", "method": {"name": "r²SCAN", "program": "dft", "known_error": "On metals of V to Ni other than oxides and halides in our tests, it told rightly whether a magnet has a net moment or is an antiferromagnet in 82 of 96, made strong magnets' net moments 14% too large on average, and gave moments to 13 of 22 that have no magnetic order. Its competing phases and elements may have used any of our builds. Put on one zero, their energies agreed within 0.13 meV per atom in nine of ten, but about one magnetic run in fifty ended in another state."}, "notes": ["The moments are spins alone, and a site's is that within a sphere whose radius is about 0.4 of its atom's shortest bond.", "A label such as Cr1 counts that element's sites, in the structure's order.", "Moments that are too large can reverse the polarisation's sign, as they do in iron.", "r²SCAN puts the magnetic metals Cr, Fe and Co too low in energy beside many of their compounds, so one that has been made can seem unstable, most of all where that element is among its competing phases.", "In our tests r²SCAN made most magnetic metals' net moments too large, a few by over half. A weak moment can be several times too large, and even a large one may not be real.", "r²SCAN's large moments on Cr made several metals' volumes over 5% too large in our tests."], "caution": "Some of these results are doubtful; see the notes after them.", "values": {"magnetic_order": "ferrimagnetic", "kind_of_order_is_decided_in_this_method": true, "net_moment_μB_per_formula_unit": 0.17, "magnetisation_T": 0.036, "site_moments_μB": {"Cr1": -2.72, "Cr2": 2.78, "Ru": 0.09}, "spin_polarisation_at_fermi_level_percent": -3, "list_of_orders": [{"order": "the ground state's order (spins opposed in all of the Cr1–Cr2 pairs at 2.66 Å, all at 2.69 Å and all at 3.68 Å)", "energy_meV_per_magnetic_atom": -301}, {"order": "spins opposed in all of the Cr1–Cr2 pairs at 2.66 Å, half at 2.69 Å and all at 3.68 Å", "energy_meV_per_magnetic_atom": -246}, {"order": "spins opposed in none of the Cr1–Cr2 pairs at 2.66 Å, all at 2.69 Å and none at 3.68 Å", "energy_meV_per_magnetic_atom": -201}, {"order": "spins opposed in none of the Cr1–Cr2 pairs at 2.66 Å, half at 2.69 Å and none at 3.68 Å", "energy_meV_per_magnetic_atom": -175}, {"order": "parallel spins on Cr1 and Cr2 with Ru opposed", "energy_meV_per_magnetic_atom": 0}]}, "structure": {"cell": {"a": 9.654, "b": 2.74, "c": 4.577, "beta": 116.87}, "sites": [["Cr", "2a", 0, 0, 0], ["Cr", "2a", 0.2487, 0, 0.5826], ["Ru", "2a", 0.4999, 0, 0.5043], ["Rh", "2a", 0.7502, 0, 0.082]], "relaxed_in": "r²SCAN", "starting_structure": "a calculated one from the Alexandria database"}, "ground_state": {"method": "r²SCAN", "program": "dft", "energy_above_hull_meV_per_atom": 100}, "notes_on_the_results": {"notes": ["By their coarse meshes of k-points, the list's energies can be several meV off.", "The polarisation is averaged over about 0.1 eV, and is negative since it favours the minority spin.", "The crystal's relaxation moved far from the starting structure.", "Spins are opposed in all of the Cr1–Cr2 pairs at 2.66 Å and in all at 2.69 Å.", "No state is clearly lower than this one, of those found from 32 collinear starts. The list's distances and energies, per Cr, are from rougher runs with fewer k-points, on one structure close to the final one. With the two compared states relaxed and with the full k-points, this state lies 232 meV per Cr below the state whose large Cr spins are parallel. The list leaves out further states, from −153 up.", "Parallel spins gain 42 meV per Cr over the state without moments, to which they first led, when they are relaxed from the opposed order's symmetrised structure and larger moments. That shifts atoms by up to 0.25 Å, and the gain includes any tilts or other moves that come with it. The comparison of the orders is with that state."]}}